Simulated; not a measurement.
{"formula": "Ti2GeC", "space_group": "P6_3/mmc", "property": "relaxed structure and ground state", "method": {"name": "r²SCAN0", "program": "dft", "in_general": "The crystal is relaxed with density functional theory in a plane-wave PAW code, using r²SCAN0, a hybrid of r²SCAN with a quarter of exact exchange, with spin. DFT starts from a learned potential's guess (PET-MAD or PET-OMat) where that lies near the starting structure, and from the starting structure too where the guess goes far. A few collinear magnetic orders are tried wherever a moment survives, and the relaxation keeps the starting symmetry unless such an order lowers it. All this is at 0 K, for perfectly ordered crystals, without zero-point energy, spin–orbit coupling, a Hubbard U or long-range dispersion forces. Here r²SCAN relaxes each crystal first and searches its magnetic orders. r²SCAN0 then relaxes it again on a coarser k-mesh, and its energy is corrected to the usual mesh by the change that r²SCAN shows between the two. In HSE06, where we tested it, that leaves an error of about 2 meV per atom in an insulator, and up to 20 in a metal. Where both functionals give a crystal no moments and a gap of over 0.15 eV, and r²SCAN shows that the coarser mesh displaces its structure, that is corrected in the same way."}, "notes": ["r²SCAN0 began from r²SCAN's result, and ran on a coarser k-mesh. Its energy is corrected to the usual mesh by the change that r²SCAN shows between the two, which in a metal leaves it uncertain by 5 to 20 meV per atom."], "values": {"volume_Å3_per_atom": 13.01, "density_g_per_cm3": 5.76, "formation_energy_eV_per_atom": -0.894, "band_gap_eV": 0.0, "magnetic_order": "none"}, "structure": {"cell": {"a": 3.049, "c": 12.924}, "sites": [["Ti", "4f", "1/3", "2/3", 0.5892], ["Ge", "2c", "1/3", "2/3", 0.25], ["C", "2a", 0, 0, 0]], "relaxed_in": "r²SCAN0", "starting_structure": "a calculated one from the Materials Project", "before_relaxation": {"space_group": "P6_3/mmc", "cell": {"a": 3.087, "c": 12.916}, "sites": [["Ti", "4f", "1/3", "2/3", 0.5893], ["Ge", "2c", "1/3", "2/3", 0.25], ["C", "2a", 0, 0, 0]]}}, "notes_on_the_results": {"notes": ["Relaxed Ti₂GeC: space group P6_3/mmc, 8 atoms in the primitive cell, 13.01 Å³ per atom, 5.76 g/cm³", "Neighbours: Ti has 3 C at 2.10 Å, 3 Ge at 2.72 Å and 9 Ti (3 at 2.90 and 6 at 3.05 Å). Ge has 6 Ti at 2.72 Å and 6 Ge at 3.05 Å [anticuboctahedron]. C has 6 Ti at 2.10 Å [CTi₆ octahedron].", "Formation energy: −0.894 eV per atom, from ω-Ti (space group P6/mmm, ferrimagnetic in the lowest state that our search found in r²SCAN0, unlike the real metal; r²SCAN0 puts this form 99 meV per atom lower than hcp Ti), Ge (space group Fd-3m) and graphite (space group P6_3/mmc).", "Magnetism: no moments. No lower state with moments came from a search in r²SCAN, or from a start with high spins in r²SCAN0.", "r²SCAN had relaxed the crystal to 13.30 Å³ per atom.", "Band gap (r²SCAN0): none, so it is a metal."]}, "run_times": {"this_calculation": ["r²SCAN single point, 7 runs (8 atoms): from 4 s (128 k-points, spin-polarised) to 11 s (1,024 k-points) on 4 vCPUs, summing to 49 s.", "r²SCAN relaxation, 2 runs (8 atoms): 7 s (432 k-points, 5 steps) and 10 s (1,024 k-points, 4 steps) on 4 vCPUs.", "r²SCAN0 single point, 3 runs (8 atoms, 128 k-points): from 46 s to 92 s (spin-polarised) on 16 vCPUs, summing to 3.2 min.", "r²SCAN0 relaxation (8 atoms, 128 k-points, 5 steps): 68 s on 16 vCPUs (AMD EPYC).", "Together these used 75 vCPU-minutes."]}}